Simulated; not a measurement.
{"formula": "WSe2", "space_group": "P6_3/mmc", "property": "the electronic and static permittivities, Born charges and optical vibrations at Γ", "method": {"name": "the dielectric response, starting from the crystal as relaxed in LDA", "program": "our DFT code", "run_in": "LDA", "as_run": ["Our DFT code calculated the response to a field and the vibrations at Γ by perturbation theory in LDA, for the relaxed crystal. The k-mesh may be coarse for the vibrations. It wasn't refined further, since a small error in their forces would change the static permittivity by under 4%."], "by_quantity": ["birefringence: LDA, of the electrons alone, at long wavelengths; in size", "refractive index: LDA, of the electrons alone, at long wavelengths"], "in_general": "Perturbation theory gives the electronic permittivity and, except in most magnets, the Born charges. Where it can't take the ground state's functional, another stands in. Harmonic vibrations give the ions' part. Against measurements, r²SCAN's electronic permittivity was typically 5% off (HSE06's 2%), at worst 31% high or 66% low, and the top frequency 3%. Across 120 crystals, r²SCAN's static permittivity was typically 4% off below 20, and 21% above. Our DFT code gives the electrons' response and force constants. A repeat uses VASP. Our own scripts take slopes where runs give only forces or Berry phases, impose symmetry and sum rules, find the modes, and apply Gonze and Lee's formulas."}, "notes": ["Our DFT code calculated the response to a field and the vibrations at Γ by perturbation theory in LDA, for the relaxed crystal. The k-mesh may be coarse for the vibrations. It wasn't refined further, since a small error in their forces would change the static permittivity by under 4%."], "structure": {"cell": {"a": 3.25, "c": 12.818}, "sites": [["W", "2c", "1/3", "2/3", 0.25], ["Se", "4f", "1/3", "2/3", 0.62]], "relaxed_in": "LDA", "starting_structure": "a measured one from the Crystallography Open Database"}, "values": {"electronic_permittivity": 12.9, "static_permittivity": 13.1, "refractive_index": 3.591, "birefringence": 1.074, "lowest_optical_vibration_at_Γ_in_cm⁻¹": 25, "highest_vibration_at_Γ_without_the_longitudinal_shift_in_cm⁻¹": 310, "highest_vibration_at_Γ_with_the_longitudinal_shift_in_cm⁻¹": 310}, "notes_on_the_results": {"notes": ["Electronic permittivity ε∞, with the ions held: 15.31 in the plane of a and b and 8.06 along c, with a mean of 12.90. Well below the gap and above the vibrations, the mean gives a refractive index of 3.591, and the birefringence is 1.074, with the lower index for a field along c.", "Born charges in e, as means over directions: W −1.21 (principal values −1.36, −1.36 and −0.90), Se +0.60.", "Static permittivity, with the ions free and the cell held: 15.6 in the plane of a and b and 8.15 along c, with a mean of 13.1. Of the 0.23 that the ions add to the mean, 0.20 comes from the vibration at 249 cm⁻¹ (kinetic energy 54% Se and 46% W) and 0.03 from that at 308 cm⁻¹ (54% Se and 46% W). The polar vibrations' mean frequency, weighted by what each adds and taken over inverse squares, is 254 cm⁻¹.", "Optical vibrations at Γ, without the longitudinal shift, in cm⁻¹: 25 (×2), 38, 175 (×2), 177 (×2), 248 (×2), 249* (×2), 250, 252, 308*, 310. Those marked * are infrared-active. The lowest one's kinetic energy is 54% W and 46% Se, and the highest one's 54% Se and 46% W. With the field that a long polar wave brings, the polar vibrations reach 309 cm⁻¹ at most, so the highest frequency is still the 310 of one that isn't polar."]}, "run_times": {"this_calculation": ["Our DFT code, LDA DFPT Γ-point phonons, permittivity and Born charges with their ground state (6 atoms, 243 k-points, 243-point k-mesh for the density and further k-points of its own for the field's response): 57 s on 4 vCPUs (Intel Xeon)."]}}